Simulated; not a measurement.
{"formula": "Pb2MnI6", "space_group": "P-31m", "property": "effective masses", "method": {"name": "r²SCAN+U+rVV10 without spin–orbit coupling or phonons, as the bare bands' conductivity masses, averaged over each edge's carriers at 300 K", "program": "The DFT code and BoltzTraP2 26.3.1", "known_error": "We have no test on magnets, whose masses depend strongly on the functional and the U."}, "notes": ["A carrier's mass is the harmonic mean over directions.", "The distance to the next band is the least at one k-point, among the states within 0.1 eV of the edge.", "Spin–orbit coupling on its heavy atoms can change the masses markedly.", "The moments are held in their order, which a real crystal may have lost at 300 K. Another order, even of nearly the same energy, can halve or double a heavy mass.", "These masses can depend strongly on the U, and with the same U two codes differed by a quarter in one of our tests. Real carriers in such a crystal may hop as small polarons, which are left out.", "The remaining notes are on the crystal's structure and ground state.", "In our tests on five chlorides and bromides, the gap in r²SCAN with a U was up to 1.5 eV too narrow.", "With spin–orbit coupling a gap in r²SCAN+U+rVV10 is usually too narrow, so it needn't be nearer the real one than the gap without.", "r²SCAN+U+rVV10 can choose the wrong magnetic order, or give one to a crystal that really has none."], "caution": "The crystal's structure or ground state is in some doubt; see the notes after the results.", "values": {"electron_mass_mₑ": 0.47, "electron_masses_by_direction_mₑ": {"in the ab plane": 0.34, "along c": 1.9}, "electron_density_of_states_mass_mₑ": 1.1, "effective_density_of_conduction_states_at_300_K_per_cm3": 2.7e+19, "distance_to_the_next_conduction_band_of_its_spin_eV": 0.03, "hole_mass_mₑ": 0.87, "hole_masses_by_direction_mₑ": {"in the ab plane": 0.77, "along c": 1.2}, "hole_density_of_states_mass_mₑ": 1.0, "effective_density_of_valence_states_at_300_K_per_cm3": 2.6e+19, "distance_to_the_next_valence_band_of_its_spin_eV": 0.09}, "structure": {"cell": {"a": 7.722, "c": 6.983}, "sites": [["Pb", "2c", "1/3", "2/3", 0], ["Mn", "1a", 0, 0, 0], ["I", "6k", 0.3059, 0, 0.254]], "relaxed_in": "r²SCAN+U+rVV10 (U = 1.7 eV on Mn)", "starting_structure": "a guess, made by putting other elements into another crystal's structure, and relaxing or resizing it with learned potentials"}, "ground_state": {"method": "r²SCAN+U+rVV10", "program": "dft", "energy_above_hull_meV_per_atom": 13, "magnetic_order": "antiferromagnetic", "kind_of_order_is_decided_in_this_method": false}, "notes_on_the_results": {"notes": ["The magnetic cell is twice as large as the crystal's primitive cell. That folds the bands, so the next band can be the same one, brought from another wavevector.", "The remaining notes are on the crystal's structure and ground state.", "The magnetic order is undecided, since the lowest states are too close to rank with confidence.", "The ground state's band edges weren't searched for again with spin–orbit coupling, so its gap with that may be too wide."]}, "run_times": {"this_property": ["r²SCAN+U+rVV10 single point with band energies, 6 runs (18 atoms, 75 k-points, spin-polarised): from 29 s (bands at 12 k-points) to 3.8 min (bands at 320 k-points) on 16 vCPUs, summing to 14 min.", "BoltzTraP2, band interpolation and Boltzmann transport (18 atoms, 16 bands, 582 irreducible k-points): 8 s on 4 vCPUs (AMD EPYC).", "Together these used 3.7 vCPU-hours."]}}